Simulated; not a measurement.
{"formula": "NiPt3Si4", "space_group": "P2_1/m", "property": "phonon-limited electrical resistivity", "method": {"name": "Harmonic phonons and their coupling to the electrons by linear response in r²SCAN, without spin–orbit coupling, and then the Boltzmann equation, whose result our own script scales to the converged plasma energy", "program": "dft", "known_error": "In our tests it gave 0.35 to 1.6 times the measured resistivities of 37 compounds, and typically 0.85 times."}, "notes": ["The resistivity is the ordered model's. Scattering by disorder is left out, and can far outweigh the phonons', so the disordered alloy's may be many times higher.", "The mesh of phonons stands for a supercell 12 Å wide. The electrons' smearing of 0.4 eV, with which the phonons were calculated, can hide a weak charge-density wave. For the sums over the Fermi surface, the phonons and their coupling were interpolated onto a much denser mesh.", "The resistivity that is given without an axis is the inverse of the conductivity's mean over directions, the mean free path is a mean too, and the plasma energy a root mean square.", "Spin–orbit coupling is left out, which may matter with Pt.", "In our tests on 20 superconductors, λ in r²SCAN was typically 1.5 times the value inferred from experiment."], "values": {"resistivity_300K_microohm_cm": 23, "principal_resistivity_300K_microohm_cm": [20, 20, 32], "directions_of_principal_resistivity": ["along b", "along a", "along c"], "resistivity_rise_300K_percent_per_K": 0.37, "resistivity_77K_microohm_cm": 3.8, "resistivity_of_8nm_wire_along_best_of_three_axes_300K_microohm_cm": 32, "current_weighted_mean_free_path_300K_nm": 7.9, "drude_lifetime_300K_fs": 11, "electronic_thermal_conductivity_by_wiedemann_franz_300K_W_per_m_K": 32, "plasma_energy_eV": 4.4, "principal_plasma_energy_eV": [3.7, 4.6, 4.8], "directions_of_principal_plasma_energy": ["along c", "along b", "at 1° to a"], "root_mean_square_fermi_speed_1e6_m_per_s": 0.66, "states_of_both_spins_at_fermi_level_per_eV_per_atom": 0.25, "electron_phonon_coupling_lambda": 0.36, "transport_electron_phonon_coupling": 0.4, "phonon_energy_below_which_half_of_the_transport_coupling_lies_meV": 13, "phonon_energy_below_which_half_of_the_resistivity_at_77K_lies_meV": 11}, "structure": {"cell": {"a": 5.475, "b": 3.542, "c": 11.809, "beta": 90.08}, "sites": [["Ni", "2e", 0.002, 0.25, 0.3491], ["Pt", "2e", 0.5013, 0.25, 0.9006], ["Pt", "2e", 0.503, 0.25, 0.4035], ["Pt", "2e", 0.9995, 0.25, 0.841], ["Si", "2e", 0.306, 0.25, 0.7001], ["Si", "2e", 0.3152, 0.25, 0.217], ["Si", "2e", 0.82, 0.25, 0.0419], ["Si", "2e", 0.8422, 0.25, 0.5395]], "relaxed_in": "r²SCAN", "starting_structure": "an ordered model of a disordered alloy, made by putting other elements into a structure from the Materials Project or the Crystallography Open Database and relaxing it with the learned potential PET-OMat"}, "ground_state": {"method": "r²SCAN", "program": "dft", "energy_above_hull_meV_per_atom": 5, "magnetic_order": "none"}, "notes_on_the_results": {"notes": ["In μΩ cm, the resistivity is 1207 times the transport coupling, λ_tr, over the square of the plasma energy in eV, times 0.95 for how fully 300 K excites the phonons, and times 0.98 for the rest: the current favours the states that scatter least, and the bands change within kT of the Fermi level. The rise with temperature and the value at 77 K are by Ziman's formula, which at 77 K lay 10 to 80% above the full Boltzmann equation in our tests.", "The wire is a square one along a, the best of three directions at right angles, whose walls scatter every electron diffusely. Wires in other directions may differ: in our two tests on cubic metals, they gave up to 7% more in NiAl, and about twice as much in ReO₃.", "The mean free path isn't scaled to the converged plasma energy, and its convergence with the mesh for the Fermi surface wasn't checked. With an eighth of the points on the mesh for the Fermi surface, the resistivity comes out 1% lower, and the wire's differs by under 1%. The full mesh's density of states is within 3% of the converged one. The phonons' own mesh wasn't refined. At q = (0, 0, 0.5), q = (0, 0.5, 0.5), q = (0.5, 0, −0.5) and q = (0.5, 0.5, −0.5) in the reciprocal axes of the cell that is given, where a distortion would double the primitive cell, the phonons are merely interpolated, so an instability there could be missed."]}, "run_times": {"this_property": ["r²SCAN single point (16 atoms, 48 k-points): 14 s on 4 vCPUs (Intel Xeon).", "r²SCAN single point (16 atoms, 360 k-points): 14 s on 16 vCPUs (AMD EPYC).", "r²SCAN relaxation (16 atoms, 160 k-points, 4 steps): 14 s on 16 vCPUs (AMD EPYC).", "r²SCAN DFPT electron–phonon coupling with its ground state, Boltzmann resistivity and Eliashberg equations (16 atoms, 216 k-points, 8-point q-mesh, 4,096-point fine k- and q-mesh): 61 min on 60 vCPUs (AMD EPYC).", "Together these used 61 vCPU-hours."]}}